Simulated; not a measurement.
{"property": "XPS core-level shifts at a defect", "host": "zinc-blende GaSb", "formula": "GaSb", "space_group": "F-43m", "defect": "Si on a site of Sb next to a vacancy of Sb", "symbol": "Si_Sb–v_Sb(0)", "charge": 0, "series": ["Core-level shifts of Si in zinc-blende GaSb", "Core-level shifts of the host's atoms around a guest on a site of Sb next to a vacancy of Sb in zinc-blende GaSb"], "method": "Every value is calculated by DFT, and not measured, in the plane-wave PAW program VASP 6.6.1. The cell has 216 sites, on a lattice from r²SCAN in our DFT code, with one mean-value k-point, a cutoff of 410 eV, a finer grid for the density than usual and the PAW files Ga_GW, Sb_d_GW and Si_GW. The Ga that gets a hole has Ga_d_GW instead, whose d shell is in the valence, both with the hole and without, but not in the relaxation or the table of atoms. The start is the lowest state of this charge in an earlier search of many sites, shapes and spins, in r²SCAN and HSE06. Its relaxation is in the meta-GGA r²SCAN, as a closed shell. That state's bonds, charges and core levels are used to choose at most three atoms, within 5.5 Å of the defect. On that structure, r²SCAN, the screened hybrid HSE06 and the GGA PBEsol give each one's binding energy as the difference of two total energies (ΔSCF), without and with a whole core hole. Its electron leaves the cell, the valence electrons relax, and the atoms and the other core electrons are held. The hole has no spin, and there is no spin–orbit coupling. Such an energy holds a constant of the PAW file, so only its shift is given, from a reference in the same supercell. Our own code aligns each cell with the perfect one by its far atoms' core levels, and takes out the potential of a charged defect's images, as Kumagai and Oba's point charges (Phys. Rev. B 89, 195205) in the crystal's calculated static permittivity. Bader charges are from critic2, with the smooth valence density summed in the whole density's basins, so they can differ from all-electron ones. The warm-ups start from neutral atoms' density, which in a charged cell draws a harmless warning from VASP's mixer (BRMIX).", "definitions": "A positive shift is to a higher binding energy. It's that between two peaks of one sample, with one Fermi level, in the limit of few defects. A defect that moves the Fermi level also moves all the peaks together, which isn't counted. A charged defect's own potential is counted, with no screening by free carriers or by a nearby defect of the other sign. The initial-state part is from the Kohn–Sham core level in the ground state, and the screening part is the rest, which is negative where the electrons screen the hole better than at the reference. The final state is the one that an SCF with a closed shell reached, and there are no satellites, widths or intensities. Few atoms lie beside a dilute defect, so a shift doesn't show that its peak could be seen. A small v is a vacancy.", "lab_check": "This method missed its lab check, whose mark was a mean miss of 25%. On 36 shifts of a host's atom with one or two known bonds changed, r²SCAN's mean miss was 0.63 eV, or 56% of the measured shifts' mean size (59% in HSE06 and 52% in PBEsol). Of the 34 that were measured at 0.3 eV or more, it gave 33 the right sign and 1 almost no shift, but it gave the smaller shift of Si–H in silicon the wrong sign. All are lines of O, C, Si, Ge or As, so no metal's line was checked, and none was measured at a lone defect in a bulk crystal. They are of the same bond at a surface, at an interface or in a film, where its strain, screening and charge differ. Our shift was too large in 13 of the 14 where our defect was charged (mostly O–H), and too small in 15 of the 22 where it was neutral. On 6 shifts between two forms of a guest, mostly in heavily doped or implanted samples, r²SCAN's mean miss was 2.55 eV (89%), with every sign right. Most of that miss is from two shifts in SiO₂ between forms of opposite charge, which it made about 2.5 times too large.", "known_error": "In our tests in r²SCAN, a cell about twice as large moved 35 shifts at 16 charged defects by a mean 0.02 eV (1.5% of their mean size) and at most 0.08, and 12 shifts at 6 neutral ones by a mean 0.04 eV (6%) and at most 0.15, at a deep defect in silicon. A cutoff of 600 eV with harder PAW files for the light elements moved 20 shifts by a mean 0.01 eV (0.7%). Like atoms' core levels in the perfect cells differ by up to 0.04 eV, and mostly by under 0.01, so a shift of under 0.1 eV means little. Searching 61 defects again, with three times the random moves, found a lower state at 7 of their 183 stable charges (4%).", "notes": ["With one k-point, atoms that should be alike beside a deep defect in silicon can differ in their places and shifts, and the most shifted of them is the one given. This host's narrow gap probably gives it the same error.", "In our tests on a few gas molecules, the frozen core of this PAW file for Si made Si 2p shifts about 10% larger than all-electron ΔSCF's in PySCF with bonds to F or Cl, and about 20% with bonds to O."], "lines": [{"line": "Si 2p", "atom": "Si1", "which": "the defect's own Si", "neighbours_in_r²SCAN": "4 Ga at 2.39 to 2.45 Å", "Bader_charge_in_r²SCAN_e": -0.11, "against": "the line of Si_Sb(-1) in the same crystal", "shift_eV": {"r²SCAN": 0.29, "HSE06": 0.3, "PBEsol": 0.26}, "agreement_between_methods": "The three methods agree on the sign. They span 0.04 eV, or 14% of their mean size.", "parts_in_r²SCAN_eV": {"initial_state": 0.29, "screening": 0.0}, "alignment_and_images_included_in_r²SCAN_eV": 0.09, "reference_sites_in_r²SCAN": [{"neighbours": "4 Ga at 2.43 Å", "Bader_charge_e": -0.1}]}, {"line": "Ga 2p", "atom": "Ga4", "which": "the Ga whose bonds the defect changes most, or one of several such, which is on or near a site of its own, 2.4 Å from the nearest part of the defect", "neighbours_in_r²SCAN": "1 Si at 2.39 Å and 2 Sb at 2.64 Å", "Bader_charge_in_r²SCAN_e": 0.24, "against": "the line of Ga in the perfect crystal", "note": "With the hole the lowest empty level lies only 0.19 eV in r²SCAN and 0.13 eV in PBEsol above the highest filled one, at this k-point. So some charge may have fallen towards that hole, or another final state may lie close by, and this shift is less sure.", "shift_eV": {"r²SCAN": 0.23, "HSE06": 0.31, "PBEsol": 0.18}, "agreement_between_methods": "The three methods agree on the sign. They span 0.13 eV, or 54% of their mean size.", "parts_in_r²SCAN_eV": {"initial_state": 0.26, "screening": -0.03}, "alignment_and_images_included_in_r²SCAN_eV": -0.07, "reference_sites_in_r²SCAN": [{"neighbours": "4 Sb at 2.65 Å", "Bader_charge_e": 0.31}]}, {"line": "Sb 3d", "atom": "Sb17", "which": "of the Sb at and around the defect, the one with the largest initial-state shift, which is on or near a site of its own, 4.4 Å from the nearest part of the defect", "neighbours_in_r²SCAN": "4 Ga at 2.61 to 2.68 Å", "Bader_charge_in_r²SCAN_e": -0.32, "against": "the line of Sb in the perfect crystal", "shift_eV": {"r²SCAN": 0.12, "HSE06": 0.13, "PBEsol": 0.09}, "agreement_between_methods": "The three methods don't settle the sign, as at least one is within 0.1 eV of zero. They span 0.04 eV, or 35% of their mean size.", "parts_in_r²SCAN_eV": {"initial_state": 0.13, "screening": -0.01}, "alignment_and_images_included_in_r²SCAN_eV": -0.07, "reference_sites_in_r²SCAN": [{"neighbours": "4 Ga at 2.65 to 2.66 Å", "Bader_charge_e": -0.31}]}], "structure_in_r²SCAN": {"shape": "One Si lies on a 4-fold site of Sb, with 4 Ga at 2.39 to 2.45 Å. A 4-fold site of Sb is empty, 4.41 Å from the Si.", "largest_force_eV_per_Å": 0.04, "triplet_above_the_closed_shell_at_this_structure_and_k_point_eV": 0.79, "nearest_and_most_shifted_atoms": {"columns": "atom, x, y and z (Å from the defect's middle), Bader charge (e), and initial-state shift (eV; Ga 2p, Sb 3d and Si 2p) from its own site in the perfect crystal, or for one of the defect's own atoms from its reference. The initial-state shifts of Ga are rough here, with the d shell frozen, which has moved them by up to 0.6 eV, or more than their size", "rows": ["Si1 1.560 0.022 1.561 -0.11 +0.29", "Ga2 -3.020 -1.050 -2.607 +0.21 +0.36", "Ga3 -3.025 1.076 -0.472 +0.22 +0.36", "Ga4 0.380 -1.692 0.385 +0.24 +0.31", "Ga5 0.055 1.388 2.889 +0.27 -0.29", "Ga6 2.969 1.355 0.098 +0.28 -0.20", "Ga7 2.946 -1.456 2.945 +0.27 -0.21", "Ga8 0.237 1.788 -3.352 +0.29 +0.57", "Sb9 -1.647 -2.845 -4.386 -0.29 +0.03", "Sb10 -1.595 2.779 1.294 -0.30 -0.02", "Sb11 1.464 3.004 4.512 -0.31 -0.08", "Sb12 4.542 3.015 1.494 -0.32 -0.07", "Sb13 4.548 -0.034 4.550 -0.31 -0.07", "Sb14 -4.596 -3.000 -1.546 -0.32 -0.07", "Sb15 -4.598 -0.050 1.431 -0.32 -0.07", "Sb16 -4.606 -0.009 -4.553 -0.32 -0.08", "Sb17 1.543 -0.065 -4.646 -0.32 +0.13", "Ga18 -6.203 -1.597 0.012 +0.30 -0.17"]}, "references": {"Si_Sb(-1)": "One Si lies on a 4-fold site of Sb, with 4 Ga at 2.43 Å."}, "primitive_cell_Å": ["3.0663 -3.0663 0.0000", "-3.0662 0.0000 -3.0659", "3.0663 3.0663 0.0000"], "supercell_matrix": [[3, 6, 3], [3, 0, 3], [3, 0, -3]], "nearest_image_Å": 18.4}, "run_times": ["r²SCAN relaxation in VASP, with core levels and a triplet's single point, 2 runs (215 to 216 atoms): 6,069 to 9,640 s each on 16 vCPUs (AMD EPYC).", "r²SCAN relaxation of the perfect cell in VASP, with core levels (216 atoms): 5,455 s on 16 vCPUs (Intel Xeon).", "r²SCAN single point in VASP, and its Bader charges in critic2, 3 runs (215 to 216 atoms): 3,368 to 4,642 s each on 16 vCPUs (AMD EPYC, Intel Xeon).", "r²SCAN single points without a core hole and with each, in VASP, from a semilocal warm-up, 5 runs (215 to 216 atoms): 3,869 to 7,230 s each on 16 vCPUs (AMD EPYC, Intel Xeon).", "HSE06 single point without a core hole, in VASP, from a semilocal warm-up, 5 runs (215 to 216 atoms): 12,891 to 20,722 s each on 16 vCPUs (AMD EPYC, Intel Xeon).", "HSE06 single point with a core hole, in VASP, from a semilocal warm-up, 6 runs (215 to 216 atoms): 12,840 to 19,989 s each on 16 vCPUs (AMD EPYC, Intel Xeon).", "PBEsol single points without a core hole and with each, in VASP, from a semilocal warm-up, 5 runs (215 to 216 atoms): 2,411 to 4,896 s each on 16 vCPUs (AMD EPYC, Intel Xeon).", "PBEsol single point without a core hole, in VASP, from a semilocal warm-up (216 atoms): 2,911 s on 16 vCPUs (AMD EPYC)."]}